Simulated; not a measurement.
{"material": "amorphous Sn₆₆W₁₈Ge₁₆ oxide", "nominal_atomic_percent": {"Ge": 5.03, "O": 68.55, "Sn": 20.75, "W": 5.66}, "how_its_cells_were_made": "The learned potential PET-MAD-S 1.6 cooled 6 melts of about 101 atoms (starting temperature 3200 to 3800 K) at 71 to 83 K/ps, with its pressure corrected to DFT's, to 45% of their starting temperature, and then to 300 K in a few ps. VASP, in r²SCAN+rVV10 without spin, then relaxed each glass's atoms and volume at 0 K. Springs kept the hot anions from pairing. So fast a quench leaves more disorder than a real glass has, and the composition may really crystallise or unmix.", "cell": "Number 5 of 6. One cell's values scatter about the glass's.", "atoms_in_the_cell": {"Ge": 5, "O": 70, "Sn": 21, "W": 6}, "structure": {"method": "A learned potential's quench, last relaxed in r²SCAN+rVV10 by our DFT code.", "cubic_cell_side_angstrom": 11.188, "positions_angstrom": {"Ge": [[10.98, 10.14, 5.83], [3.61, 6.54, 8.68], [0.94, 5.57, 10.47], [7.99, 6.46, 5.21], [3.98, 9.91, 6.11]], "O": [[4.5, 3.29, 9.24], [1.14, 9.16, 6.53], [3.77, 8.17, 5.51], [9.9, 10.54, 2.66], [6.48, 4.32, 7.71], [0.93, 8.68, 1.31], [8.09, 1.64, 2.85], [9.55, 9.77, 6.97], [3.91, 3.42, 0.52], [6.31, 8.38, 10.66], [2.91, 4.36, 2.7], [8.63, 0.48, 8.81], [11.09, 3.58, 6.7], [2.41, 5.55, 4.96], [0.16, 5.72, 3.23], [6.35, 8.8, 2.53], [7.43, 9.11, 8.19], [10.31, 8.94, 4.71], [10.28, 10.4, 10.77], [9.32, 3.96, 1.86], [1.74, 7.96, 3.84], [5.41, 0.69, 1.4], [8.8, 8.2, 10.49], [3.73, 2.07, 3.38], [7.83, 10.43, 1.15], [10.96, 0.66, 6.24], [5.32, 10.59, 10.0], [2.01, 9.89, 10.46], [5.86, 4.08, 2.54], [7.78, 0.75, 6.39], [10.9, 1.92, 9.58], [4.28, 6.57, 3.08], [1.3, 7.33, 10.32], [2.59, 1.55, 10.73], [5.25, 7.0, 8.03], [5.59, 5.83, 0.03], [2.73, 6.37, 1.07], [2.82, 5.3, 9.74], [8.52, 2.1, 11.09], [10.93, 8.68, 8.99], [9.03, 3.56, 8.4], [7.78, 5.94, 9.46], [2.39, 0.26, 2.04], [11.14, 1.26, 1.04], [4.86, 3.83, 5.55], [7.74, 10.61, 4.34], [10.72, 6.18, 0.33], [1.28, 3.95, 10.95], [11.1, 5.37, 8.96], [1.88, 2.32, 5.21], [2.05, 2.75, 8.34], [2.22, 7.33, 7.86], [8.01, 6.32, 1.17], [3.59, 9.62, 7.87], [2.96, 0.23, 6.09], [3.66, 5.25, 7.37], [5.69, 1.28, 4.75], [0.18, 6.28, 6.41], [8.81, 5.74, 6.58], [0.98, 10.61, 4.28], [8.39, 5.67, 3.72], [3.86, 7.9, 9.88], [6.27, 6.22, 5.52], [4.09, 9.12, 1.47], [9.73, 7.99, 2.23], [1.18, 0.09, 8.55], [4.15, 10.26, 4.23], [7.72, 3.18, 4.85], [5.67, 9.88, 6.62], [7.86, 8.18, 4.95]], "Sn": [[1.67, 9.26, 8.53], [7.72, 3.75, 2.91], [7.65, 9.82, 6.25], [2.61, 0.53, 4.03], [10.71, 8.23, 11.06], [3.7, 1.6, 1.37], [8.27, 9.29, 2.92], [0.21, 9.21, 3.07], [9.26, 0.75, 1.35], [5.41, 9.04, 8.77], [9.18, 9.69, 9.04], [9.78, 5.88, 2.11], [2.73, 8.27, 0.31], [3.18, 3.66, 4.54], [4.5, 5.1, 1.53], [1.9, 7.3, 5.86], [1.41, 1.43, 7.0], [5.86, 10.11, 0.67], [2.03, 6.13, 2.99], [0.85, 0.44, 10.66], [4.55, 8.49, 3.4]], "W": [[10.42, 5.05, 7.31], [7.37, 1.37, 4.77], [2.92, 3.29, 9.86], [7.17, 6.74, 10.83], [9.17, 2.1, 9.4], [5.39, 5.14, 6.73]]}}, "density": {"method": "The volume that VASP's r²SCAN+rVV10 gave after the learned potential's quench.", "known_error": "It was 4% from the measured density (root mean square) in 45 oxide glasses and dense films.", "g_per_cm3": 6.02}, "thermal_conductivity": {"method": "Calculated by the harmonic theory of Allen and Feldman, in r²SCAN+rVV10 without spin, by our plane-wave PAW DFT code. That relaxed the cell's atoms again at its volume, to 0.003 eV/Å, and found its force constants by perturbation theory, at 500 eV and Γ. They were interpolated to 4×4×4 wavevectors, with the long-ranged forces of the Born charges. A mode's diffusivity sums its couplings to the others by the heat flux, and we gave that sum's delta function a Gaussian's standard deviation of 1.1 meV, which is four spacings of the lower half of the modes. The modes have Bose–Einstein statistics, and the structure is frozen at every temperature. Anharmonicity, the long free paths of sound waves, any electrons' heat and a film's interfaces are left out.", "known_error": "It usually reads low, and it failed its check on films. For about 55 bulk oxide glasses at room temperature, it gave a median 0.8 of the measured value, and 0.65 to 1.1 for eight in ten. About a quarter of those were measured as diffusivities, which we multiplied by our own heat capacities. For 19 oxide and nitride films the median was 0.8 too, but that range was 0.5 to 1.6, and it predicted the changes between one laboratory's films no better than assuming none. In–Zn and In–Ga–Zn oxides read 0.45 to 0.75, and no oxide of Hf or Zr could be checked. Other temperatures are nearly unchecked, and the cold values can be much lower still, as Si₃N₄'s was at 100 K.", "at_300_k_w_per_m_k": 0.626, "along_x_y_and_z_at_300_k_w_per_m_k": [0.625, 0.579, 0.675], "by_temperature_w_per_m_k": {"100 K": 0.347, "150 K": 0.457, "200 K": 0.533, "250 K": 0.587, "300 K": 0.626, "400 K": 0.677, "500 K": 0.706, "600 K": 0.724}}, "dielectric_response": {"method": "Perturbation theory in r²SCAN+rVV10 by our DFT code, on a shifted 2×2×2 mesh, with the ions' part from the harmonic modes at Γ. One soft mode can dominate that part in a cell.", "known_error": "These weren't themselves checked against measurements. In 356 oxide cells both constants were a median 2% above those of a method in VASP, whose static constant erred by about 25% against measured oxides. That one was 1.6 to 1.8 times too high for five of nine films with much La or Zr, and only 0.4 to 0.6 of the four highest measured constants, those of Nb₂O₅, SrTa₂O₆, LaLuO₃ and a bismuth borate.", "electronic_dielectric_constant": 3.81, "static_dielectric_constant": 11.7, "mean_born_charges_e": {"Ge": 3.84, "O": -1.94, "Sn": 4.15, "W": 4.88}}, "run_times": ["r²SCAN+rVV10 relaxation, perturbation theory with a field and Allen–Feldman sums in our DFT code (102 atoms): 793 s on 16 vCPUs (AMD EPYC)."]}